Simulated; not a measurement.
{"formula": "Mg2InPN4", "space_group": "Pmn2_1", "property": "point defect", "of": {"defect": "Sn on In's site"}, "method": {"name": "DD-RSH-CAM supercell at one k-point, with the atoms held where r²SCAN left them after a search in PBEsol, and corrected for its size", "program": "VASP 6.6.1, with our DFT code for the band gap and the permittivities, and pydefect 0.10.1 for the correction", "known_error": "Seventeen donors' levels were 0.19 eV from measured ones on average, but the six deeper than 0.1 eV were 0.4 off and the worst 1.7."}, "notes": ["Charges from +1 to −1 were calculated, in a supercell of 64 atoms whose images lie 10.0 Å apart. There, at one mean-value k-point, away from Γ, VASP relaxed eleven defect structures with PBEsol, and then, with r²SCAN, the best at each charge that the defect held. A relaxation stops, often at its first step in the second functional, once it is predicted to gain under 4 meV more in the first or 8 meV in the second, and that gain is counted. One that runs out of steps may have up to 50 meV left. The size correction (after Kumagai and Oba) uses a static permittivity of 7.8 to 9.9 by axis.", "VASP then ran DD-RSH-CAM on four of the defect's structures and on the perfect cell, with the atoms held. Those are the states that were stable in r²SCAN or might become so, and the hybrid hasn't tested any other charge. The valence-band top is the perfect cell's highest level, moved by r²SCAN's step from its k-point to the true top, and the gap of 3.9 eV is DD-RSH-CAM's by our DFT code. DD-RSH-CAM's share of exact exchange falls from 100% at short range to 21% at long range, which is the inverse of the crystal's electronic permittivity, and is half way between at 0.3 Å.", "Only the nearest neighbours are listed, so longer bonds may be left out.", "The remaining notes are on the crystal's structure and ground state.", "The gap in r²SCAN is typically 20 to 30% too narrow, by our tests."], "caution": "Some of these results are doubtful; see the notes after them.", "structure": {"cell": {"a": 6.433, "b": 5.662, "c": 5.23}, "sites": [["Mg", "4b", 0.2472, 0.169, 0], ["In", "2a", 0, 0.3522, 0.4981], ["P", "2a", 0, 0.676, 0.9925], ["N", "2a", 0, 0.3938, 0.0828], ["N", "2a", 0, 0.6898, 0.6775], ["N", "4b", 0.2078, 0.8188, 0.1046]], "relaxed_in": "r²SCAN", "starting_structure": "a calculated one from the Alexandria database"}, "values": {"host_band_gap_eV": 3.91, "stable_charges": [1, 0, -1], "further_charges_may_be_stable": true, "transition_levels": [{"charges": "+1/0", "above_valence_band_eV": 3.5, "below_conduction_band_eV": 0.41}, {"charges": "0/-1", "above_valence_band_eV": 3.74, "below_conduction_band_eV": 0.17}]}, "ground_state": {"method": "r²SCAN", "program": "our DFT code", "energy_above_hull_meV_per_atom": 8, "magnetic_order": "none"}, "notes_on_the_results": {"notes": ["As the Fermi level rises through the gap, the defect's charge goes from +1 to 0, then −1. (+1/0) lies 3.50 eV above the valence-band top and 0.41 eV below the conduction-band bottom. (0/−1) lies 3.74 eV above the valence-band top and 0.17 eV below the conduction-band bottom.", "Counting from the valence-band top, the study from r²SCAN's energies, in HSE06's gap of 3.2 eV, has (+1/0) at 2.58 eV. That puts (+1/0) 0.64 eV below HSE06's conduction-band bottom. That study's energy at a charge of 0 isn't plain r²SCAN's, whose self-interaction tends to spread a carrier. The trapped electron's energy is taken from its orbital, as calculated in the same structure without that carrier. Not all of that study's levels are settled.", "At a charge of +1, it has 4 N at 2.07 to 2.12 Å, where In had 4 N at 2.13 to 2.19 Å. At a charge of 0, with one unpaired electron and 71% of the atoms' spin on one Sn and two N, it has 4 N at 2.14 to 2.26 Å, where In had 4 N at 2.13 to 2.19 Å. At a charge of −1, it has 4 N at 2.23 to 2.39 Å, where In had 4 N at 2.13 to 2.19 Å, and lies 0.3 Å off the site.", "With self-interaction taken out, the study in r²SCAN traps an electron 0.64 eV from the conduction-band bottom, at a charge of 0. Methods can differ by half an eV or more on such a carrier, even on one structure.", "No starting structure put a second electron into the first one's distortion, so a state with two may lie lower than any here, which would deepen its level or add one."]}, "run_times": {"this_property": ["Our DFT code, r²SCAN DFPT permittivity and Born charges with their ground state (16 atoms, 96 k-points, further k-points of its own for the field's response): 29 s on 16 vCPUs (AMD EPYC).", "Our DFT code, RPA@r²SCAN dielectric matrix at one q-point with its ground state (16 atoms, 2 k-points, 795 empty bands, 150 eV screening cutoff): 15 s on 16 vCPUs (AMD EPYC).", "Our DFT code, DD-RSH-CAM single point (16 atoms, 54 k-points): 44 s on 16 vCPUs (AMD EPYC).", "Our DFT code, DD-RSH-CAM's screened stand-in single point with band energies (16 atoms, 54 k-points, bands at 2 k-points): 72 s on 16 vCPUs (AMD EPYC).", "Our DFT code, r²SCAN single point (16 atoms, 48 k-points): 7 s on 4 vCPUs (Intel Xeon 6975P-C).", "Our DFT code, HSE06 single point with band energies (16 atoms, 54 k-points, bands at 2 k-points): 54 s on 16 vCPUs (AMD EPYC).", "Our DFT code, r²SCAN single point with band energies (16 atoms, 108 k-points, bands at 4 k-points): 18 s on 4 vCPUs (AMD EPYC).", "Our DFT code, r²SCAN DFPT Γ-point phonons, permittivity and Born charges with their ground state (16 atoms, 96 k-points, further k-points of its own for the field's response): 52 s on 16 vCPUs (AMD EPYC).", "pydefect, finite-size charge corrections, 16 runs: 2 to 3 s each on 4 vCPUs (AMD EPYC), summing to 39 s.", "Its runs, timed or not, include those on the perfect crystal, and the semilocal search for the defect's structures."]}}